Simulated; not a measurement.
{"formula": "Dy3GaO6", "space_group": "Cmc2_1", "property": "band gap", "method": {"name": "HSE06, without phonons or spin–orbit coupling", "program": "our DFT code"}, "notes": ["Real 4f levels can lie within the gap, and absorb light below it.", "Coordinates of k are in the reciprocal axes of the conventional cell.", "The remaining notes are on the crystal's structure and ground state.", "Dy is calculated as trivalent, with its 4f electrons held in the core, so their moment and levels are left out. Its PAW file is pslibrary's, regenerated with an added f projector that was set by agreement with VASP."], "structure": {"cell": {"a": 8.828, "b": 11.065, "c": 5.399}, "sites": [["Dy", "4a", 0, 0.1023, 0], ["Dy", "8b", 0.1929, 0.3948, 0.0479], ["Ga", "4a", 0, 0.3069, 0.5787], ["O", "4a", 0, 0.284, 0.2423], ["O", "4a", 0, 0.4611, 0.7208], ["O", "8b", 0.1603, 0.0163, 0.2748], ["O", "8b", 0.158, 0.2365, 0.7567]], "relaxed_in": "r²SCAN", "starting_structure": "a measured one from the Crystallography Open Database"}, "values": {"band_gap_eV": 5.33, "gap_type": "indirect", "valence_top_at": "zone-boundary point k = (0, 1, 0)", "conduction_bottom_at": "Γ", "least_direct_gap_eV": 5.47, "least_direct_gap_at": "Γ"}, "ground_state": {"method": "r²SCAN", "program": "our DFT code", "energy_above_hull_meV_per_atom": 0, "band_gap_eV": 4.3, "magnetic_order_without_4f_moments": "none"}, "notes_on_the_results": {"on_the_method": {"known_error": "In our tests on crystals other than halides to which it gave 4 to 6 eV, HSE06 missed 14 measured band gaps by 0.4 eV on average, nearly always too narrow, and 28 edges of absorption by as much, either way."}}, "run_times": {"this_property": ["Our DFT code, HSE06 single point with band energies (20 atoms, 36 k-points, bands at 4 k-points): 1.8 min on 16 vCPUs (AMD EPYC)."]}}